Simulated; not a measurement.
{"formula": "PbWO4", "space_group": "I4_1/a", "property": "relaxed structure and ground state", "method": {"name": "PBE", "program": "dft", "in_general": "The crystal is relaxed with density functional theory in a plane-wave PAW code, using PBE, a GGA functional, with spin. DFT starts from a learned potential's guess (PET-MAD or PET-OMat) where that lies near the starting structure, and from the starting structure too where the guess goes far. A few collinear magnetic orders are tried wherever a moment survives, and the relaxation keeps the starting symmetry unless such an order lowers it. All this is at 0 K, for perfectly ordered crystals, without zero-point energy, spin–orbit coupling, a Hubbard U or long-range dispersion forces.", "caveats": ["Spin–orbit coupling, which is left out, may narrow this gap. In our tests on 186 insulators with lead, pooled over methods from PBE and r²SCAN to hybrids and G₀W₀, it took 0.3 eV off the gap in the median, and up to 1.4."]}, "structure": {"origin_choice": 2, "cell": {"a": 5.539, "c": 12.268}, "sites": [["Pb", "4a", 0, 0.25, 0.125], ["W", "4b", 0, 0.25, 0.625], ["O", "16f", 0.1376, 0.0168, 0.7061]], "relaxed_in": "PBE", "starting_structure": "a measured one from the Crystallography Open Database", "before_relaxation": {"space_group": "I4_1/a", "origin_choice": 2, "cell": {"a": 5.432, "c": 12.048}, "sites": [["Pb", "4a", 0, 0.25, 0.125], ["W", "4b", 0, 0.25, 0.625], ["O", "16f", 0.1416, 0.0158, 0.7092]]}}, "values": {"volume_Å3_per_atom": 15.68, "density_g_per_cm3": 8.03, "formation_energy_eV_per_atom": -1.938, "band_gap_eV": 3.41, "least_direct_gap_eV": 3.5, "magnetic_order": "none"}, "measured": ["Measured at 290 K: a = 5.432 Å and c = 12.048 Å (Chipaux et al., Journal of Alloys and Compounds, 2001; COD 9009813). The relaxed volume is 5.9% larger. In the measured cell, the relaxed fractional coordinates put every atom within 0.05 Å of its measured place."], "notes_on_the_results": {"notes": ["Relaxed PbWO₄: space group I4_1/a, 12 atoms in the primitive cell, 15.68 Å³ per atom, 8.03 g/cm³", "Neighbours: Pb has 8 O (4 at 2.66 and 4 at 2.68 Å) [PbO₈ triangular dodecahedron]. W has 4 O at 1.80 Å [WO₄ tetrahedron]. O has 1 W at 1.80 Å and 2 Pb at 2.66 and 2.68 Å. The shortest Pb–W distance is 3.92 Å.", "Formation energy: −1.938 eV per atom, from fcc Pb (space group Fm-3m), bcc W (space group Im-3m) and O₂ molecules.", "Magnetism: no moments survive from a start with parallel spins.", "Band gap (PBE): 3.41 eV, indirect, from a point near k = (0.33, 0.39, 0) to a point near k = (0.47, 0.02, 0). The least direct gap is 3.50 eV, at a point near k = (0.46, 0.02, 0). Spin–orbit coupling, which is left out, may narrow this gap. In our tests on 186 insulators with lead, pooled over methods from PBE and r²SCAN to hybrids and G₀W₀, it took 0.3 eV off the gap in the median, and up to 1.4. Here k is in the reciprocal axes of the conventional cell."]}, "run_times": {"this_calculation": ["PBE single point (12 atoms, 75 k-points, spin-polarised): 5 s on 4 vCPUs (Intel Xeon).", "PBE relaxation (12 atoms, 75 k-points, 11 steps): 20 s on 4 vCPUs (Intel Xeon).", "PBE relaxation (12 atoms, 200 k-points, 2 steps): 4 s on 16 vCPUs (Intel Xeon).", "PBE single point with band energies, 2 runs (12 atoms, 4×4×4 k-mesh): 5 s (bands at 21 k-points) and 9 s (bands at 51 k-points) on 4 vCPUs (Intel Xeon).", "Together these used 3.7 vCPU-minutes."]}}